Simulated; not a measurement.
{"formula": "La3In2Ga", "space_group": "P-3m1", "property": "electric field gradients and quadrupole couplings", "method": {"name": "r²SCAN", "program": "dft", "known_error": "In our tests on 74 crystals, 83 quadrupole couplings of various elements lay typically 10% from the measured ones, and within 25% four times in five, though small ones can be far off."}, "notes": ["The gradients are for atoms at rest. Vzz is the tensor's principal value of largest size. A coupling is the size of eQVzz/h, for the isotope's tabulated quadrupole moment Q (Stone, IAEA, INDC(NDS)-0833, 2021). A site's number counts its element's sites in the structure's order.", "Spin–orbit coupling is left out, which can move the gradients at and beside In. In our tests it moved some heavy elements' by next to nothing, and Bi's in Bi₂Se₃ by over half."], "caution": "Some of these results are doubtful; see the notes after them.", "values": {"sites": {"La1": {"Vzz_1e21_V_per_m2": 1.14, "asymmetry": 0.0, "isotope": "139La", "quadrupole_coupling_size_MHz": 5.67, "highest_NQR_line_MHz": 1.22}, "La2": {"Vzz_1e21_V_per_m2": -0.73, "asymmetry": 0.0, "isotope": "139La", "quadrupole_coupling_size_MHz": 3.61, "highest_NQR_line_MHz": 0.774}, "In": {"Vzz_1e21_V_per_m2": -1.42, "asymmetry": 0.0, "isotope": "115In", "quadrupole_coupling_size_MHz": 26.5, "highest_NQR_line_MHz": 4.42}, "Ga": {"Vzz_1e21_V_per_m2": 1.76, "asymmetry": 0.0, "Vzz_axis": "along c (towards a neighbouring La)", "isotope": "69Ga", "quadrupole_coupling_size_MHz": 7.27, "highest_NQR_line_MHz": 3.64}}}, "structure": {"cell": {"a": 5.505, "c": 6.77}, "sites": [["La", "1a", 0, 0, 0], ["La", "2d", "1/3", "2/3", 0.3498], ["In", "2d", "1/3", "2/3", 0.8454], ["Ga", "1b", 0, 0, 0.5]], "relaxed_in": "r²SCAN", "starting_structure": "a calculated one from the Alexandria database"}, "ground_state": {"method": "r²SCAN", "program": "dft", "energy_above_hull_meV_per_atom": 52, "magnetic_order": "none"}, "notes_on_the_results": {"notes": ["By Löwdin's projections, Ga's p orbital along the axis of Vzz holds 0.70 electrons, and the two across it 0.74 each on average. These counts move charge from anions to cations, so they compare only between sites with like neighbours, and to about 0.03 electron. In our tests an imbalance of under 0.2 electron followed the gradient poorly.", "At La1, La2 and In, a coarser mesh of k-points may change the gradient by up to a quarter, or by 0.04 × 10²¹ V/m² where it is small."]}, "run_times": {"this_property": ["r²SCAN single point with electric field gradients (6 atoms, 2,304 k-points): 10 s on 16 vCPUs (AMD EPYC).", "r²SCAN single point with electric field gradients (6 atoms, 1,152 k-points): 24 s on 4 vCPUs (AMD EPYC).", "r²SCAN single point (6 atoms, 486 k-points): 16 s on 4 vCPUs (AMD EPYC).", "Together these used 5.3 vCPU-minutes."]}}